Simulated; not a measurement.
{"material": "amorphous SiO₂/largely crystalline HfO₂ with an oxide layer of 50% Mo and 50% Yb", "family": "dipole layers between amorphous silica and largely crystalline hafnia", "design": {"dopant": "Yb", "codopant": "Mo", "share": 50}, "added_cations_1e14_per_cm2": {"Mo": 3.63, "Yb": 3.63}, "method": "Learned potentials made this structure. NEP89 quenched the two films, and PET-MAD relaxed them, and then, with every mass set to 25 u, melted the middle of the stack at 5000 K, held it at 3200 K for 4.5 ps, cooled it to 1400 K in 9 ps and then to 100 K, and relaxed it. r²SCAN in VASP at 420 eV (PAW, Γ point, dipole correction) then relaxed it for up to 12 steps, towards 0.12 eV/Å. Atoms tagged 0 stayed where the potentials put them, and those tagged 2 moved as one body. A threshold shift is the vacuum step of a blank, which is the same stack with a layer of HfO₂, less this stack's. The learned potential is poor for open 4f shells, so it melted Lu in place of Yb, and only the DFT relaxation tells the two apart. There Yb is trivalent, with its 4f electrons held in the core, so their levels are left out of the gap. Our DFT code has no PAW file of Eu, Gd or Yb with 4f in the core, so VASP calculated these cells. The undoped ones are our DFT code's.", "check_against_measurements": "This method missed its check: for six elements, differences between mean shifts were 0.32 V off, where 0.25 was allowed and predicting no change gives 0.44. That supports a large change's direction, and not its size. The other quantities are unchecked. No measured shift was compared for Mo. No measured shift was compared for Yb.", "limits": "There is no silicon channel, gate metal or fixed charge, and the layer was put at the interface by hand. The potentials have no explicit long-range electrostatics. PET-MAD's energies favour large dipoles more than r²SCAN's do, so it probably exaggerates differences between layers. The slab's free faces can set its gap. The melt's height is fixed by an assumed volume for each oxide, which the added thickness mostly repeats.", "note": "This is one small glass. Its step scatters from glass to glass by 0.6 to 1.2 V, depending on the layer, so only the mean of many is a prediction. A state's shares are of its weight inside VASP's PAW spheres, and another division would give other shares.", "zero_of_the_shifts": "The blank only adds HfO₂ to HfO₂, which should shift nothing, yet its vacuum step lies 0.26 ± 0.05 V from that of the stack with no layer, for an unknown cause. So the zero of these shifts is unsure by about that much, and those from the blank were mostly more negative than the measured ones. This layer's mean shift is negative from the blank and positive from the stack with no layer, so the calculation doesn't show which way it moves a threshold.", "threshold_shift_of_all_cells_V": {"mean": -0.118, "standard_error": 0.078, "cells": 128, "mean_from_the_stack_with_no_layer": 0.147}, "r2SCAN": {"vacuum_step_hafnia_less_silica_eV": -1.27, "slab_gap_eV": 2.78, "highest_filled_state_shares": {"O": 0.95, "Si": 0.0, "Hf": 0.05, "Mo": 0.0, "Yb": 0.0}, "lowest_empty_state_shares": {"O": 0.27, "Si": 0.01, "Hf": 0.03, "Mo": 0.69, "Yb": 0.01}, "threshold_shift_V": -0.069, "largest_force_left_eV_per_angstrom": 0.137, "dopants": {"Mo": {"effective_coordination_number": 3.96, "oxygen_bond_angstrom": 1.779, "share_of_its_oxygens_on_Si": 0.06, "share_of_its_oxygens_on_Hf": 0.41}, "Yb": {"effective_coordination_number": 4.73, "oxygen_bond_angstrom": 2.154, "share_of_its_oxygens_on_Si": 0.16, "share_of_its_oxygens_on_Hf": 0.47}}, "Si_O_Si_bridges": 46, "oxygens_on_one_Si": 4, "O_O_bonds": 0}, "structure_from_the_learned_potentials": {"cell_angstrom": [10.5, 10.5, 30.0], "elements": "O Si O O O O Si O O O Si O O O Si O O Si O Si O Si O O O Si O Si Si O Si Si O O O O Si O O O O O Si O O O O O Si Si Si Si O O O O O O O O Si O O Si Si Si O O Si O Si O Hf O O O Hf Hf Hf O O O Hf Hf O O O Hf Hf O O Hf O O O O Hf O O Hf Hf Hf O O O O O O Hf O Hf O O O O O Hf O Hf Hf O Hf O Hf O O O O O O Hf O Hf O O O O O Hf Hf O O O O Mo O O Yb O O Yb O O O O O O Mo O O Yb O Yb Mo Mo O O O O O", "tags": "10101111011001011011101010001011110111000010000100101010010000010110110022222221112212211212111112211222112221112121212121212121221122121211121111111111111111111111111111", "positions_angstrom": [[8.775, 2.389, 12.791], [9.276, 6.598, 8.784], [2.564, 0.195, 11.082], [2.996, 5.014, 5.067], [0.648, 4.908, 11.079], [10.217, 8.686, 13.803], [1.039, 5.357, 12.633], [0.637, 1.085, 12.798], [1.563, 6.036, 6.798], [8.779, 6.283, 10.3], [2.135, 0.537, 12.602], [9.256, 2.443, 7.351], [2.486, 1.594, 8.791], [8.413, 6.954, 13.078], [8.118, 1.306, 7.24], [9.202, 0.045, 11.404], [4.701, 3.823, 12.08], [5.619, 5.34, 8.338], [4.795, 1.362, 9.99], [3.371, 0.62, 9.764], [8.289, 8.14, 15.594], [3.418, 9.474, 7.321], [3.101, 1.821, 13.015], [8.483, 7.932, 8.266], [7.775, 9.51, 13.345], [4.455, 5.193, 5.77], [5.246, 6.572, 5.408], [1.819, 4.564, 6.134], [9.798, 1.489, 11.959], [4.248, 5.209, 7.428], [7.79, 9.803, 11.741], [0.898, 3.498, 10.262], [2.349, 4.457, 13.053], [10.324, 5.034, 13.609], [0.328, 7.123, 8.73], [7.44, 8.3, 11.114], [1.264, 8.249, 13.711], [2.418, 3.134, 10.807], [0.644, 3.569, 8.639], [4.739, 2.2, 7.484], [10.146, 8.079, 6.356], [4.772, 8.794, 6.745], [8.649, 8.315, 14.054], [6.522, 4.073, 7.819], [7.016, 1.912, 6.206], [3.622, 9.763, 8.924], [6.17, 6.789, 7.866], [6.711, 0.321, 11.129], [5.922, 2.996, 6.728], [5.887, 7.631, 6.492], [6.415, 1.472, 10.027], [8.675, 8.676, 6.84], [6.761, 7.799, 19.083], [8.685, 10.321, 6.889], [10.346, 2.346, 10.684], [0.257, 4.085, 6.031], [2.465, 3.141, 6.656], [6.98, 5.355, 11.839], [2.119, 8.528, 7.174], [7.323, 1.287, 8.655], [10.026, 3.853, 7.485], [3.101, 0.407, 6.588], [5.366, 3.873, 5.468], [5.906, 4.3, 11.112], [0.922, 7.451, 7.237], [7.865, 6.784, 11.544], [6.707, 2.991, 10.593], [9.201, 5.213, 7.885], [3.155, 3.295, 12.265], [5.335, 5.221, 9.903], [3.167, 1.871, 7.336], [7.318, 8.254, 6.002], [9.717, 2.366, 23.404], [8.362, 9.369, 24.864], [3.111, 5.865, 24.874], [8.362, 5.865, 24.865], [9.73, 5.864, 23.397], [7.06, 4.113, 24.503], [9.73, 9.367, 23.395], [1.653, 5.918, 21.158], [10.1, 0.848, 15.609], [6.864, 9.362, 21.088], [1.815, 7.615, 24.504], [7.067, 7.616, 24.495], [4.202, 2.423, 21.234], [8.303, 0.629, 22.914], [5.912, 2.368, 24.932], [0.356, 2.674, 19.284], [8.03, 7.664, 20.808], [3.054, 4.108, 22.923], [4.124, 4.169, 19.207], [1.807, 0.617, 24.511], [2.795, 6.242, 17.235], [4.144, 9.367, 21.302], [6.943, 2.325, 21.071], [4.903, 2.197, 17.415], [5.363, 9.406, 19.639], [0.659, 2.366, 24.933], [5.582, 4.113, 23.119], [5.46, 2.362, 19.608], [2.851, 4.21, 20.835], [4.477, 5.866, 23.401], [0.334, 4.113, 23.121], [5.922, 5.871, 24.924], [3.98, 0.541, 19.339], [9.471, 2.22, 20.962], [3.066, 7.618, 22.919], [5.581, 0.62, 23.119], [4.465, 2.367, 23.41], [1.538, 4.407, 19.168], [2.668, 0.62, 20.809], [9.429, 5.887, 21.321], [5.923, 9.364, 24.925], [1.625, 7.72, 15.248], [5.592, 7.617, 23.107], [1.663, 9.319, 20.935], [7.06, 0.618, 24.502], [3.204, 0.144, 16.352], [4.477, 9.367, 23.403], [0.144, 9.232, 19.522], [3.103, 2.368, 24.892], [2.856, 7.6, 20.823], [8.304, 4.107, 22.915], [8.039, 4.054, 20.76], [0.67, 5.869, 24.928], [6.532, 0.644, 19.3], [3.111, 9.369, 24.875], [1.708, 2.458, 20.838], [0.333, 0.62, 23.12], [3.052, 0.629, 22.924], [5.538, 5.918, 19.408], [4.236, 5.837, 21.21], [1.809, 4.113, 24.51], [8.354, 2.368, 24.883], [0.681, 9.02, 17.407], [0.344, 7.616, 23.11], [9.492, 4.268, 19.336], [8.317, 7.618, 22.91], [8.063, 0.557, 20.706], [0.16, 5.898, 19.722], [9.468, 9.368, 21.274], [0.669, 9.363, 24.926], [6.699, 5.122, 14.661], [5.374, 0.762, 14.95], [1.385, 7.269, 17.017], [9.301, 2.063, 17.974], [1.029, 0.601, 19.181], [3.029, 3.984, 17.377], [5.666, 5.872, 17.352], [4.015, 4.408, 15.536], [1.276, 0.558, 16.943], [7.408, 0.545, 16.54], [2.166, 9.587, 13.4], [6.615, 4.04, 19.277], [1.451, 6.966, 12.727], [9.407, 7.516, 19.295], [5.561, 9.529, 17.411], [4.923, 0.564, 16.549], [8.32, 3.179, 15.532], [4.729, 7.131, 14.913], [8.437, 4.269, 13.644], [1.476, 7.489, 19.133], [7.729, 8.964, 17.444], [5.293, 5.671, 15.576], [8.736, 1.696, 16.347], [0.105, 6.152, 17.224], [6.956, 5.921, 20.877], [4.239, 7.631, 19.367], [1.474, 2.572, 17.44], [8.887, 10.114, 18.933]]}, "structure_after_r2SCAN": {"cell_angstrom": [10.5, 10.5, 30.0], "elements": "O Si O O O O Si O O O Si O O O Si O O Si O Si O Si O O O Si O Si Si O Si Si O O O O Si O O O O O Si O O O O O Si Si Si Si O O O O O O O O Si O O Si Si Si O O Si O Si O Hf O O O Hf Hf Hf O O O Hf Hf O O O Hf Hf O O Hf O O O O Hf O O Hf Hf Hf O O O O O O Hf O Hf O O O O O Hf O Hf Hf O Hf O Hf O O O O O O Hf O Hf O O O O O Hf Hf O O O O Mo O O Yb O O Yb O O O O O O Mo O O Yb O Yb Mo Mo O O O O O", "tags": "10101111011001011011101010001011110111000010000100101010010000010110110022222221112212211212111112211222112221112121212121212121221122121211121111111111111111111111111111", "positions_angstrom": [[8.855, 2.304, 12.737], [9.276, 6.598, 8.784], [2.602, 0.181, 11.069], [2.996, 5.014, 5.067], [0.679, 4.864, 11.064], [10.356, 8.626, 13.761], [1.122, 5.341, 12.592], [0.683, 0.987, 12.776], [1.563, 6.036, 6.798], [8.78, 6.259, 10.282], [2.197, 0.493, 12.595], [9.256, 2.443, 7.351], [2.486, 1.594, 8.791], [8.52, 6.916, 13.009], [8.118, 1.306, 7.24], [9.259, -0.024, 11.321], [4.754, 3.785, 12.076], [5.619, 5.34, 8.338], [4.825, 1.349, 9.993], [3.395, 0.624, 9.757], [8.445, 8.035, 15.518], [3.418, 9.474, 7.321], [3.137, 1.796, 13.0], [8.483, 7.932, 8.266], [7.907, 9.465, 13.314], [4.455, 5.193, 5.77], [5.246, 6.572, 5.408], [1.819, 4.564, 6.134], [9.873, 1.397, 11.903], [4.248, 5.209, 7.428], [7.839, 9.768, 11.712], [0.949, 3.461, 10.245], [2.418, 4.433, 13.018], [10.434, 5.033, 13.603], [0.328, 7.123, 8.73], [7.425, 8.276, 11.101], [1.4, 8.191, 13.655], [2.478, 3.117, 10.783], [0.644, 3.569, 8.639], [4.739, 2.2, 7.484], [10.146, 8.079, 6.356], [4.772, 8.794, 6.745], [8.791, 8.255, 13.984], [6.522, 4.073, 7.819], [7.016, 1.912, 6.206], [3.622, 9.763, 8.924], [6.17, 6.789, 7.866], [6.769, 0.325, 11.147], [5.922, 2.996, 6.728], [5.887, 7.631, 6.492], [6.445, 1.465, 10.04], [8.675, 8.676, 6.84], [7.006, 7.697, 18.971], [8.685, 10.321, 6.889], [10.442, 2.267, 10.652], [0.257, 4.085, 6.031], [2.465, 3.141, 6.656], [6.989, 5.353, 11.817], [2.119, 8.528, 7.174], [7.323, 1.287, 8.655], [10.026, 3.853, 7.485], [3.101, 0.407, 6.588], [5.366, 3.873, 5.468], [5.935, 4.288, 11.103], [0.922, 7.451, 7.237], [7.872, 6.763, 11.523], [6.747, 2.989, 10.581], [9.201, 5.213, 7.885], [3.213, 3.263, 12.244], [5.33, 5.198, 9.898], [3.167, 1.871, 7.336], [7.318, 8.254, 6.002], [9.955, 2.251, 23.249], [8.6, 9.255, 24.709], [3.35, 5.751, 24.719], [8.6, 5.75, 24.71], [9.968, 5.75, 23.242], [7.298, 3.998, 24.348], [9.968, 9.252, 23.24], [1.905, 5.812, 21.016], [10.413, 0.785, 15.514], [7.114, 9.259, 20.95], [2.053, 7.5, 24.349], [7.305, 7.501, 24.34], [4.456, 2.304, 21.095], [8.542, 0.515, 22.759], [6.15, 2.253, 24.777], [0.619, 2.56, 19.186], [8.278, 7.56, 20.674], [3.292, 3.993, 22.768], [4.378, 4.055, 19.1], [2.045, 0.503, 24.356], [3.034, 6.125, 17.117], [4.388, 9.266, 21.159], [7.203, 2.224, 20.917], [5.164, 2.117, 17.312], [5.612, 9.302, 19.519], [0.898, 2.251, 24.778], [5.821, 3.998, 22.964], [5.716, 2.267, 19.484], [3.096, 4.103, 20.704], [4.716, 5.751, 23.246], [0.572, 3.998, 22.966], [6.16, 5.756, 24.769], [4.22, 0.421, 19.199], [9.725, 2.098, 20.849], [3.304, 7.503, 22.764], [5.82, 0.505, 22.964], [4.703, 2.252, 23.255], [1.791, 4.298, 19.047], [2.913, 0.503, 20.668], [9.678, 5.778, 21.176], [6.161, 9.25, 24.77], [1.81, 7.61, 15.151], [5.83, 7.503, 22.952], [1.917, 9.2, 20.806], [7.298, 0.504, 24.348], [3.482, 0.054, 16.213], [4.715, 9.253, 23.248], [0.396, 9.123, 19.417], [3.341, 2.254, 24.737], [3.102, 7.493, 20.687], [8.542, 3.992, 22.76], [8.287, 3.956, 20.622], [0.908, 5.754, 24.773], [6.775, 0.535, 19.178], [3.349, 9.254, 24.72], [1.975, 2.354, 20.709], [0.572, 0.505, 22.965], [3.29, 0.515, 22.77], [5.779, 5.813, 19.3], [4.482, 5.728, 21.072], [2.047, 3.998, 24.355], [8.592, 2.253, 24.728], [0.904, 8.92, 17.316], [0.582, 7.502, 22.956], [9.76, 4.146, 19.239], [8.555, 7.503, 22.755], [8.308, 0.452, 20.575], [0.413, 5.786, 19.587], [9.714, 9.258, 21.142], [0.908, 9.248, 24.772], [6.856, 4.995, 14.585], [5.659, 0.73, 14.838], [1.615, 7.154, 16.93], [9.57, 1.948, 17.882], [1.286, 0.485, 19.095], [3.272, 3.861, 17.292], [5.848, 5.778, 17.249], [4.172, 4.319, 15.415], [1.561, 0.43, 16.86], [7.696, 0.469, 16.424], [2.29, 9.543, 13.38], [6.863, 3.951, 19.162], [1.56, 6.938, 12.631], [9.669, 7.414, 19.193], [5.82, 9.441, 17.289], [5.194, 0.488, 16.436], [8.63, 3.133, 15.459], [4.929, 7.03, 14.76], [8.575, 4.197, 13.584], [1.736, 7.38, 19.014], [7.97, 8.897, 17.35], [5.453, 5.578, 15.481], [9.033, 1.621, 16.24], [0.33, 6.037, 17.156], [7.21, 5.82, 20.746], [4.495, 7.529, 19.251], [1.749, 2.433, 17.384], [9.147, 10.02, 18.833]]}, "run_times": ["melt and quench of 2 cells with the learned potential PET-MAD, 64 runs (170 atoms): 2,215 to 4,688 s each on 4 vCPUs (AMD EPYC, Intel Xeon).", "r²SCAN relaxation in VASP, 128 runs (170 atoms): 1,305 to 7,396 s each on 16 vCPUs (AMD EPYC, Intel Xeon).", "HSE06 single point in VASP, 4 runs (170 atoms): 1,923 to 3,424 s each on 16 vCPUs (AMD EPYC, Intel Xeon)."]}